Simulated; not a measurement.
{"formula": "CoC6O2N6H8", "space_group": "C2/m", "property": "effective masses", "method": {"name": "r²SCAN+rVV10 without spin–orbit coupling or phonons, as the bare bands' conductivity masses, averaged over each edge's carriers at 300 K", "program": "The DFT code and BoltzTraP2 26.3.1", "known_error": "We have no test on magnets or on bands as narrow as its electrons', whose masses depend strongly on the functional, and whose real carriers often hop as small polarons."}, "notes": ["A carrier's mass is the harmonic mean over directions.", "The distance to the next band is the least at one k-point, among the states within 0.1 eV of the edge.", "A density-of-states mass is that of one band with both spins which would hold as many carriers.", "The moments are held in their order, which a real crystal may have lost at 300 K. Another order, even of nearly the same energy, can halve or double a heavy mass.", "Coordinates of k are in the reciprocal axes of the conventional cell.", "The remaining notes are on the crystal's structure and ground state.", "Without a U, the gap in r²SCAN+rVV10 of a compound with moments on an open d shell can be several times too narrow.", "r²SCAN+rVV10 can choose the wrong magnetic order, or give one to a crystal that really has none."], "caution": "Some of these results are doubtful; see the notes after them.", "structure": {"cell": {"a": 11.84, "b": 7.31, "c": 6.358, "beta": 120}, "sites": [["Co", "2a", 0, 0, 0], ["C", "4i", 0.23, 0, 0.8824], ["C", "8j", 0.0838, 0.3456, 0.3516], ["O", "4i", 0.1853, 0, 0.0535], ["N", "4i", 0.3763, 0, 0.5326], ["N", "8j", 0.0533, 0.2012, 0.2634], ["H", "4i", 0.1444, 0, 0.7016], ["H", "4i", 0.2581, 0, 0.222], ["H", "8j", 0.2119, 0.3774, 0.0946]], "relaxed_in": "r²SCAN+rVV10", "starting_structure": "a measured one from the Crystallography Open Database"}, "values": {"electron_mass_mₑ": 4.9, "electron_masses_by_direction_mₑ": {"along b": 1.9, "at 9° from c": 19, "at 9° from the normal to the bc plane": 30}, "electron_density_of_states_mass_mₑ": 4.1, "effective_density_of_conduction_states_at_300_K_per_cm3": 2.1e+20, "conduction_bottom_at": "zone-boundary point k = (1, 0, −0.5)", "distance_to_the_next_conduction_band_of_its_spin_eV": 1.49, "distance_to_the_conduction_bottom_of_the_other_spin_eV": 2.4, "hole_mass_mₑ": 2.8, "hole_masses_by_direction_mₑ": {"along b": 1.1, "at 3° from the normal to the ab plane": 8.0, "at 3° from a": 23}, "hole_density_of_states_mass_mₑ": 2.8, "effective_density_of_valence_states_at_300_K_per_cm3": 1.2e+20, "valence_top_at": "zone-boundary point k = (0, 0, 0.5)", "distance_to_the_next_valence_band_of_its_spin_eV": 0.15, "distance_to_the_valence_top_of_the_other_spin_eV": 0.95}, "ground_state": {"method": "r²SCAN+rVV10", "program": "dft", "energy_above_hull_meV_per_atom": 290, "magnetic_order": "ferromagnetic", "kind_of_order_is_decided_in_this_method": false}, "notes_on_the_results": {"notes": ["The gap of these bands, 1.49 eV, is well under HSE06's, 4.18, but HSE06 can overstate the gaps of such compounds, so either may be the nearer.", "The remaining notes are on the crystal's structure and ground state.", "Its volume ends 6% smaller than in the measured structure from which it began. The calculation leaves out thermal and zero-point expansion.", "The magnetic order is undecided, since the lowest states are too close to rank with confidence.", "The gap depends on the order: in r²SCAN+rVV10 and on the same k-points, another state, with opposed spins and no net moment, has a gap that is 0.27 eV wider."]}, "run_times": {"this_property": ["r²SCAN+rVV10 single point with band energies, 5 runs (23 atoms, 180 k-points, spin-polarised): from 19 s (bands at 73 k-points) to 38 s (bands at 320 k-points) on 16 vCPUs (AMD EPYC), summing to 2.4 min.", "BoltzTraP2, band interpolation and Boltzmann transport (23 atoms, 3 bands, 584 irreducible k-points): 8 s on 4 vCPUs (AMD EPYC).", "Together these used 39 vCPU-minutes."]}}